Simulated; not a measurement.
{"formula": "RuBr3", "space_group": "P6_3/mcm", "property": "phonon spectrum", "method": {"name": "harmonic phonons by finite displacements in r²SCAN+rVV10", "program": "The DFT code for the forces and phonopy 4.13 for the interpolation, with our own scripts for the force constants and sums", "known_error": "In our tests on crystals that r²SCAN makes magnetic metals, the highest optical frequency at Γ, without any longitudinal shift, was typically 4% from the measured one and at worst 19% (12 crystals), but it gave a stable ferromagnet (hcp Co) a large imaginary mode in two programs."}, "notes": ["The force constants are from frozen waves at 4 distinct wavevectors, on a superlattice that is at least 11 Å across. The softest waves were calculated again with more k-points.", "The electrons are smeared by 0.15 eV, which weakens any anomaly that comes from the Fermi surface.", "The sums over the modes are given whether or not the crystal survives to each temperature, and leave out anharmonicity, thermal expansion, the electrons' part and the spins' part.", "The k-points can move a metal's low modes far: in our tests a denser mesh raised one by half in one metal, and made a large imaginary one real in another.", "The spectrum is that of this magnetic state, and weak moments that the real metal lacks could hide an instability.", "An instability that the Fermi surface causes between the calculated wavevectors could be missed, as could a weak one to a uniform strain.", "The Debye temperature is that of a Debye spectrum with the same mean frequency, and can lie far from the usual one, which rests on the sound waves.", "The dispersion's lines are in the reciprocal axes of the conventional cell, and run from Γ up to the wave that doubles the primitive cell. A point with * is interpolated, which is least sure for the lowest branches, and can make a real mode imaginary.", "The remaining notes are on the crystal's structure and ground state.", "A measured crystal that otherwise matches it is reported with a distortion to a lower symmetry, which the calculated one lacks.", "Without a U, r²SCAN+rVV10 can turn an insulating oxide or halide with moments into a metal.", "r²SCAN+rVV10 can give a metal moments that are too large, or that the real one lacks, and can choose the wrong order."], "caution": "Some of these results are doubtful; see the notes after them.", "values": {"has_imaginary_modes": false, "highest_frequency_cm-1": 257, "optical_frequencies_at_gamma_cm-1": [50, 62, 93, 93, 112, 113, 113, 118, 118, 152, 152, 182, 189, 189, 217, 217, 219, 220, 233, 243, 243], "frequencies_at_zone_boundary_cm-1": {"M": [20, 29, 33, 45, 70, 97, 100, 105, 112, 115, 118, 120, 150, 151, 179, 187, 188, 215, 217, 218, 221, 232, 251, 257], "A": [44, 44, 44, 44, 84, 84, 88, 88, 124, 124, 124, 124, 168, 168, 168, 168, 193, 193, 242, 242, 242, 242, 243, 243], "L": [52, 52, 56, 56, 79, 79, 81, 81, 116, 116, 122, 122, 168, 168, 171, 171, 194, 194, 238, 238, 243, 243, 245, 245]}, "dispersion_cm-1": {"(ζ, 0, 0)": {"ζ = 0": [0, 0, 0, 50, 62, 93, 93, 112, 113, 113, 118, 118, 152, 152, 182, 189, 189, 217, 217, 219, 220, 233, 243, 243], "ζ = 1/8*": [8, 10, 17, 48, 63, 94, 94, 111, 113, 114, 117, 118, 151, 152, 181, 188, 189, 217, 217, 218, 220, 233, 244, 245], "ζ = 1/4*": [14, 18, 32, 43, 66, 96, 96, 110, 114, 115, 116, 118, 151, 151, 180, 188, 188, 216, 217, 217, 221, 232, 247, 251], "ζ = 3/8*": [18, 25, 37, 42, 69, 97, 98, 107, 113, 115, 118, 119, 150, 151, 180, 187, 188, 215, 217, 217, 221, 232, 250, 255], "ζ = 1/2": [20, 29, 33, 45, 70, 97, 100, 105, 112, 115, 118, 120, 150, 151, 179, 187, 188, 215, 217, 218, 221, 232, 251, 257]}, "(ζ, ζ, 0)": {"ζ = 0": [0, 0, 0, 50, 62, 93, 93, 112, 113, 113, 118, 118, 152, 152, 182, 189, 189, 217, 217, 219, 220, 233, 243, 243], "ζ = 1/6*": [16, 22, 34, 42, 67, 96, 96, 109, 114, 114, 117, 118, 151, 151, 180, 187, 188, 216, 217, 217, 221, 232, 248, 252], "ζ = 1/4*": [20, 30, 37, 41, 70, 98, 99, 106, 113, 116, 117, 118, 150, 151, 179, 187, 188, 214, 217, 217, 221, 232, 252, 255], "ζ = 1/3*": [21, 31, 40, 40, 71, 99, 99, 104, 115, 115, 118, 118, 150, 150, 179, 187, 187, 214, 218, 218, 222, 233, 255, 255], "ζ = 1/2": [20, 29, 33, 45, 70, 97, 100, 105, 112, 115, 118, 120, 150, 151, 179, 187, 188, 215, 217, 218, 221, 232, 251, 257]}, "(0, 0, ζ)": {"ζ = 0": [0, 0, 0, 50, 62, 93, 93, 112, 113, 113, 118, 118, 152, 152, 182, 189, 189, 217, 217, 219, 220, 233, 243, 243], "ζ = 1/8*": [9, 9, 27, 54, 69, 87, 87, 110, 117, 117, 119, 119, 153, 153, 182, 186, 186, 213, 221, 221, 227, 234, 243, 243], "ζ = 1/4*": [18, 18, 52, 63, 73, 73, 80, 106, 120, 120, 122, 122, 157, 157, 179, 179, 183, 207, 229, 229, 234, 238, 244, 244], "ζ = 3/8*": [30, 30, 59, 59, 72, 76, 87, 98, 123, 123, 125, 125, 163, 163, 173, 173, 187, 200, 237, 237, 240, 241, 244, 244], "ζ = 1/2": [44, 44, 44, 44, 84, 84, 88, 88, 124, 124, 124, 124, 168, 168, 168, 168, 193, 193, 242, 242, 242, 242, 243, 243]}}, "density_of_states": {"bin_width_cm-1": 20, "percent_of_modes": [1, 6, 8, 8, 9, 12, 7, 5, 8, 9, 5, 13, 10]}, "mean_frequency_cm-1": 145, "mean_frequency_by_element_cm-1": {"Ru": 179, "Br": 133}, "debye_temperature_of_the_mean_frequency_K": 278, "widest_gap_cm-1": 25, "branch_groups": [{"branches": 12, "range_cm-1": [0, 125], "kinetic_energy_percent": {"Br": 83, "Ru": 17}}, {"branches": 12, "range_cm-1": [150, 257], "kinetic_energy_percent": {"Br": 67, "Ru": 33}}], "zero_point_energy_meV_per_atom": 26.9, "vibrational_free_energy_meV_per_atom": {"50 K": 26, "100 K": 20, "200 K": -3, "298 K": -38, "600 K": -188, "1000 K": -447}, "vibrational_entropy_J_per_K_mol_atoms": {"50 K": 6.1, "100 K": 15.3, "200 K": 29.3, "298 K": 38.6, "600 K": 55.5, "1000 K": 68.2}, "isochoric_heat_capacity_J_per_K_mol_atoms": {"50 K": 9.3, "100 K": 17.2, "200 K": 22.4, "298 K": 23.7, "600 K": 24.6, "1000 K": 24.8}, "isochoric_specific_heat_at_298_K_J_per_g_K": 0.279, "mean_on_site_force_constant_N_per_m": {"Ru": 229, "Br": 103}, "rms_displacement_along_one_axis_at_298_K_Å": {"Ru": 0.116, "Br": 0.136}, "rms_displacement_along_one_axis_at_0_K_Å": {"Ru": 0.039, "Br": 0.048}, "rms_displacement_by_axis_at_298_K_Å": {"Ru": {"c": 0.115, "perpendicular to c": 0.116}, "Br": {"c": 0.125, "perpendicular to c": 0.141}}}, "measured": ["Measured on RuBr3 (BiI3-type honeycomb, R-3): Debye temperature 159 K (powder, calorimetric, relaxation calorimetry)."], "structure": {"cell": {"a": 6.435, "c": 5.809}, "sites": [["Ru", "2b", 0, 0, 0], ["Br", "6g", 0.3154, 0, 0.25]], "relaxed_in": "r²SCAN+rVV10", "starting_structure": "a calculated one from the Materials Project"}, "ground_state": {"method": "r²SCAN+rVV10", "program": "dft", "energy_above_hull_meV_per_atom": 0, "magnetic_order": "ferromagnetic", "kind_of_order_is_decided_in_this_method": false}, "notes_on_the_results": {"notes": ["Those differ slightly, which adds to the error of any difference between the runs, and can by itself fail a check.", "The zone's boundary is listed only where a wave doubles the cell. The softest mode there has 70% of its kinetic energy on Br and 30% on Ru, and moves the atoms mostly along c.", "The displacements are rough, since they rest on long waves that slide layers, chains or molecules past one another.", "It's calculated as a metal, without LO–TO splitting, so if the real crystal has a gap, the top of each band of modes may be too low.", "The forces are those of its calculated ferromagnetic order at 0 K.", "The remaining notes are on the crystal's structure and ground state.", "The magnetic order is undecided, since a rougher run with opposed spins, which are slight within the atomic spheres, ended near or below parallel spins and wasn't followed up."]}, "run_times": {"this_property": ["r²SCAN+rVV10 single point, 17 runs (spin-polarised): from 14 s (8 atoms, 640 k-points) to 2.6 min (16 atoms, 320 k-points) on 16 vCPUs (AMD EPYC), summing to 29 min.", "r²SCAN+rVV10 single point, 5 runs (16 atoms, 864 k-points, spin-polarised): 24 to 28 min each on 16 vCPUs (AMD EPYC), summing to 2.1 h.", "phonopy, phonon spectrum and thermal properties from given force constants (8 atoms): 3 s on 4 vCPUs (AMD EPYC).", "phonopy, phonon density of states from given force constants (8 atoms): 2 s on 4 vCPUs (AMD EPYC).", "phonopy, phonon dispersion from given force constants (8 atoms): 2 s on 4 vCPUs (AMD EPYC).", "Together these used 41 vCPU-hours."]}}